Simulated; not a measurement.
{"formula": "C11H7NO6", "space_group": "P-1", "property": "relaxed structure and formation energy", "method": {"name": "r²SCAN+rVV10", "program": "dft", "known_error": "On molecular and organic crystals with hydrogen in our tests, none with a Hubbard U, it put 14 formation energies 0.1 eV per atom below their measured enthalpies, and made volumes 5% too small, on average. Its competing phases and elements may have used any of our builds. Put on one zero, their energies agreed within 0.13 meV per atom in nine of ten, but about one magnetic run in fifty ended in another state."}, "notes": ["The hull is built from a list of measured and predicted phases of these elements, in the same method. Most of those were relaxed by a learned potential and then loosely by DFT, which in a few left the potential's cell as it was.", "The formation energy leaves out zero-point energy, which matters with so much hydrogen.", "The cohesive energy is relative to free atoms, and not to free molecules.", "An organic compound can lie far above the hull and still keep, since its bonds change only over high barriers.", "The groups are judged by their atoms' distances, and leave out bonds to metals.", "A label such as C1 counts that element's sites, in the structure's order.", "The formation energy is relative to graphite, H₂ molecules, O₂ molecules and N₂ molecules.", "Our list of phases has no other structure of this formula, so none was compared.", "In a crystal of molecules, the gap in r²SCAN+rVV10 was typically 35 to 45% narrower than by G₀W₀ in our tests."], "structure": {"cell": {"a": 7.27, "b": 7.832, "c": 10.051, "alpha": 72.13, "beta": 70.84, "gamma": 67.64}, "sites": [["C", "2i", 0.0026, 0.2453, 0.2396], ["C", "2i", 0.0383, 0.3877, 0.7444], ["C", "2i", 0.0849, 0.533, 0.1428], ["C", "2i", 0.1214, 0.6808, 0.6307], ["C", "2i", 0.1477, 0.4948, 0.6249], ["C", "2i", 0.2088, 0.7998, 0.5134], ["C", "2i", 0.2222, 0.6226, 0.0196], ["C", "2i", 0.2668, 0.4382, 0.4944], ["C", "2i", 0.3202, 0.7393, 0.386], ["C", "2i", 0.3385, 0.8879, 0.9282], ["C", "2i", 0.3482, 0.5576, 0.3758], ["H", "2i", 0.0433, 0.2481, 0.745], ["H", "2i", 0.189, 0.939, 0.5246], ["H", "2i", 0.3066, 0.908, 0.8252], ["H", "2i", 0.2943, 1.0218, 0.9595], ["H", "2i", 0.3859, 0.8329, 0.295], ["H", "2i", 0.437, 0.5058, 0.2782], ["H", "2i", 0.4997, 0.8099, 0.9245], ["O", "2i", 0.0269, 0.0933, 0.2196], ["O", "2i", 0.1024, 0.3602, 0.1304], ["O", "2i", 0.2135, 0.7845, 0.0404], ["O", "2i", 0.3198, 0.12, 0.586], ["O", "2i", 0.3309, 0.2239, 0.3582], ["O", "2i", 0.3271, 0.5525, 0.9162], ["N", "2i", 0.3083, 0.2474, 0.4786]], "relaxed_in": "r²SCAN+rVV10", "before_relaxation": {"source": "a measured one from the Crystallography Open Database", "space_group": "P-1", "cell": {"a": 7.473, "b": 7.939, "c": 10.195, "alpha": 73.01, "beta": 69.94, "gamma": 68.21}, "sites": [["C", "2i", 0.0112, 0.2482, 0.2384], ["C", "2i", 0.0312, 0.3888, 0.7463], ["C", "2i", 0.09, 0.5333, 0.142], ["C", "2i", 0.1168, 0.6762, 0.6328], ["C", "2i", 0.1418, 0.4931, 0.6266], ["C", "2i", 0.2057, 0.79, 0.5178], ["C", "2i", 0.2218, 0.6214, 0.0185], ["C", "2i", 0.2641, 0.4356, 0.4985], ["C", "2i", 0.3192, 0.7286, 0.3931], ["C", "2i", 0.3329, 0.8856, 0.9261], ["C", "2i", 0.3484, 0.5488, 0.3829], ["H", "2i", 0.0442, 0.2679, 0.7457], ["H", "2i", 0.1882, 0.9095, 0.5252], ["H", "2i", 0.2929, 0.9128, 0.8403], ["H", "2i", 0.3141, 0.9988, 0.9524], ["H", "2i", 0.3762, 0.8067, 0.3161], ["H", "2i", 0.4239, 0.5059, 0.2988], ["H", "2i", 0.4713, 0.814, 0.9106], ["O", "2i", 0.037, 0.0972, 0.2206], ["O", "2i", 0.1084, 0.3601, 0.1296], ["O", "2i", 0.213, 0.7816, 0.039], ["O", "2i", 0.3185, 0.1217, 0.5882], ["O", "2i", 0.3231, 0.2196, 0.3656], ["O", "2i", 0.3238, 0.5533, 0.9152], ["N", "2i", 0.3047, 0.2447, 0.4831]]}}, "values": {"formation_energy_eV_per_atom": -0.306, "energy_above_hull_meV_per_atom": 374, "cohesive_energy_eV_per_atom": 5.23, "band_gap_eV": 2.18, "gap_is_direct": false, "least_direct_gap_eV": 2.22, "density_g_per_cm3": 1.69, "volume_Å3_per_atom": 9.78, "magnetic_order": "none", "covalent_groups_of_non_metals_per_formula_unit": {"C11H7NO6": 1}, "dimensions_of_bonding": 0, "is_polar": false, "nearest_neighbours_Å": {"C–H": 1.08, "C–O": 1.21, "O–N": 1.23, "C–C": 1.35}, "neighbours": {"C1": "2 O at 1.21 and 1.38 Å and 1 C at 1.46 Å", "C2, C6, C9 and C11": "1 H at 1.08 Å and 2 C at 1.35 to 1.43 Å (C–C–C 119 to 120°)", "C3": "2 C at 1.35 and 1.49 Å and 1 O at 1.35 Å", "C4 and C5": "3 C at 1.40 to 1.46 Å", "C7": "2 O at 1.21 and 1.32 Å (126° apart) and 1 C at 1.49 Å", "C8": "2 C at 1.39 and 1.41 Å and 1 N at 1.46 Å", "C10": "3 H at 1.09 Å and 1 O at 1.44 Å", "H1, H2, H3, H4, H5, H6 and H7": "1 C at 1.08 to 1.09 Å", "O1 and O6": "1 C at 1.21 Å", "O2 and O3": "2 C at 1.32 to 1.44 Å (117 to 121° apart)", "O4 and O5": "1 N at 1.23 Å", "N": "2 O at 1.23 Å (124° apart) and 1 C at 1.46 Å"}, "lowest_mixture_of_other_formulas": [{"formula": "NH4HCO3", "space_group": "Pccn", "share_of_atoms": 0.4, "formation_energy_eV_per_atom": -0.965, "structure_is_from": "the Materials Project"}, {"formula": "C", "share_of_atoms": 0.36}, {"formula": "CO2", "space_group": "Pa-3", "share_of_atoms": 0.12, "formation_energy_eV_per_atom": -1.384, "structure_is_from": "the Materials Project"}, {"formula": "H2O", "space_group": "R-3", "share_of_atoms": 0.12, "formation_energy_eV_per_atom": -1.067, "structure_is_from": "the Materials Project"}], "energy_above_that_mixture_meV_per_atom": 374}, "measured": ["Measured at 155 K: a = 7.473 Å, b = 7.939 Å, c = 10.195 Å, α = 73.01°, β = 69.94° and γ = 68.21° (Inorganic Chemistry, 2007; COD 4307000). The relaxed volume is 5.6% smaller. In the measured cell, the relaxed fractional coordinates put every atom but H within 0.10 Å of its measured place, and every H within 0.29 Å. A measured place of H is often rough, above all where it was found with X-rays, which hardly see H and put it too near the atom that it is bonded to."], "notes_on_the_results": {"notes": ["DFT reaches this structure both by itself and after a learned potential has taken the relaxation's first steps. No distortion of lower symmetry was looked for, except any that an order of spins or orbitals brings, so the crystal may be unstable against one.", "Its volume ends 6% smaller than in the measured structure from which it began. The calculation leaves out thermal and zero-point expansion.", "The strongest bonds, judged by their lengths, form separate C₁₁H₇O₆N groups, and the shortest contact between those is H–O at 2.17 Å. Between atoms other than H it is C–O at 2.93 Å.", "No moments survive from a start with parallel spins.", "The band gap is indirect, from the zone-boundary point k = (0.5, 0, 0.5) to a point near k = (0.24, 0.06, −0.01). The least direct gap lies at a point near k = (0.46, 0.05, 0.14). Here k is in the reciprocal axes of the conventional cell."]}, "run_times": {"relaxation_and_ground_state": ["The learned potential PET-MAD, first guess at the structure, which DFT may not use (50 atoms): 37 s on 4 vCPUs (AMD EPYC).", "r²SCAN+rVV10 single point, 2 runs (50 atoms, spin-polarised): 12 s (18 k-points) and 14 s (3×3×3 k-mesh) on 16 vCPUs (AMD EPYC).", "r²SCAN+rVV10 relaxation, 5 runs (50 atoms): from 10 s (24 k-points, 2 steps) to 29 s (18 k-points, 17 steps) on 16 vCPUs (AMD EPYC), summing to 97 s.", "r²SCAN+rVV10 single point with band energies, 3 runs (50 atoms, 24 k-points): from 13 s (bands at 45 k-points) to 17 s (bands at 54 k-points) on 16 vCPUs (AMD EPYC), summing to 46 s.", "Together these used 48 vCPU-minutes."]}}